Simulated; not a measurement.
{"formula": "Sc4Ni3Zn", "space_group": "P4/mmm", "property": "orbital make-up of the electronic states", "method": {"name": "r²SCAN, with Löwdin's projections of the states", "program": "our DFT code", "known_error": "In our tests on 61 crystals, our DFT code and VASP agreed within 0.05 eV on a centre and 1 point on a share nine times in ten, but another choice of orbitals often changes a share by 10 to 60% of itself, and typically moves a centre by 0.1 eV, or by 0.3 for an early metal's d and 0.7 for a metal's p."}, "notes": ["Our DFT code projects the states on free atoms' orbitals, made orthogonal by Löwdin's method, and our own script averages over energy, so counts and shares are approximate.", "A shell's centre is the mean energy of the middle 80% of its filled states, over all its element's atoms, and its marks are the means around their 10% and 90% points. Its count includes its share of the bonds, so a formally empty shell has one too.", "In our tests against measurement (in arXiv:1505.05245 and arXiv:2007.11150), r²SCAN put the d states of Zn and Cd 1.6 to 3.2 eV too high.", "Energies are from the Fermi level, and states are counted down to −12 eV, or −17 for Sc 3d and Zn 3d. A shell may have gaps between its marks, so its centre is a mean and needn't be a level. Weight in a distant band can pull a mark far out, and the centre too.", "Densities of states are of both spins, and are converged to about 5%, except beside narrow peaks and in dips. Those at the Fermi level are averaged over about 0.1 eV, so beside a steep edge they take in its tail.", "The rest of the states lies in shells that aren't named, such as most elements' outer s, or in no orbital, as between the atoms. Most metals' empty p shells aren't projected on, so their neighbours' counts and shares take in part of that weight.", "The d shell of Sc is wide enough to take in part of the neighbours' states, so its weight in the filled states and at the Fermi level can be too high."], "values": {"filled_shells": {"Sc 3d": {"electrons_per_atom": 2.0, "centre_eV": -1.99, "lower_mark_eV": -3.9, "upper_mark_eV": -0.3}, "Ni 3d": {"electrons_per_atom": 8.9, "centre_eV": -2.04, "lower_mark_eV": -2.7, "upper_mark_eV": -1.2}, "Zn 3d": {"electrons_per_atom": 9.9, "centre_eV": -7.44, "lower_mark_eV": -7.5, "upper_mark_eV": -7.4}}, "states_at_the_fermi_level_per_eV_per_atom": 0.69, "mean_states_per_eV_per_atom_in_ranges_from_the_fermi_level": {"−1.5 to 0 eV": 0.65, "−0.3 to 0 eV": 0.68, "0 to 0.3 eV": 0.68, "0 to 1.5 eV": 0.87}, "shares_at_the_fermi_level_percent": {"Sc 3d": 47, "Ni 3d": 26, "the rest": 28}, "states_at_the_fermi_level_per_eV_per_atom_of_its_element": {"Sc 3d": 0.65, "Ni 3d": 0.47, "Zn 3d": 0.018}}, "structure": {"cell": {"a": 4.491, "c": 6.452}, "sites": [["Sc", "4i", 0, 0.5, 0.2418], ["Ni", "1a", 0, 0, 0], ["Ni", "1b", 0, 0, 0.5], ["Ni", "1c", 0.5, 0.5, 0], ["Zn", "1d", 0.5, 0.5, 0.5]], "relaxed_in": "r²SCAN", "starting_structure": "a calculated one from the Alexandria database"}, "ground_state": {"method": "r²SCAN", "program": "our DFT code", "energy_above_hull_meV_per_atom": 19, "magnetic_order": "none"}, "notes_on_the_results": {"notes": ["Within 1.5 eV of the Fermi level the density of states, per eV and atom and averaged over about 0.1 eV, is highest (1.75) at +1.10 eV. It stays above half of that from +0.73 to +1.23 eV. Within 1.5 eV of the Fermi level it is lowest (0.29) at +1.35 eV."]}, "run_times": {"this_property": ["Our DFT code, r²SCAN single point with density of states (8 atoms, 384 k-points, 2,250-point k-mesh for the density of states): 14 s on 16 vCPUs (AMD EPYC)."]}}